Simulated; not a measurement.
{"material": "amorphous SiO₂/largely crystalline HfO₂ with an oxide layer of 75% Sc and 25% Y", "family": "dipole layers between amorphous silica and largely crystalline hafnia", "design": {"dopant": "Y", "codopant": "Sc", "share": 75}, "added_cations_1e14_per_cm2": {"Sc": 5.44, "Y": 1.81}, "method": "Learned potentials made this structure. NEP89 quenched the two films, and PET-MAD relaxed them, and then, with every mass set to 25 u, melted the middle of the stack at 5000 K, held it at 3200 K for 4.5 ps, cooled it to 1400 K in 9 ps and then to 100 K, and relaxed it. r²SCAN at 500 eV (PAW, Γ point, dipole correction) then relaxed it for up to 12 steps, towards 0.12 eV/Å. Atoms tagged 0 stayed where the potentials put them, and those tagged 2 moved as one body. The undoped stacks' and crystalline oxides' values were calculated beforehand in the DFT code, with the same PAW files. A threshold shift is the vacuum step of a blank, which is the same stack with a layer of HfO₂, less this stack's.", "check_against_measurements": "This method missed its check: for six elements, differences between mean shifts were 0.32 V off, where 0.25 was allowed and predicting no change gives 0.44. That supports a large change's direction, and not its size. The other quantities are unchecked. Measured with Sc alone, in other stacks: −0.05 V for a whole film of its oxide, with fixed charge taken out (Adachi et al., ECS Transactions 11(4), 157, 2007). Measured with Y alone, in other stacks: −0.14 V for 0.1 nm of its oxide, and −0.22 V for 0.7 nm (Zheng et al., IEEE Transactions on Electron Devices, 2022).", "limits": "There is no silicon channel, gate metal or fixed charge, and the layer was put at the interface by hand. The potentials have no explicit long-range electrostatics. PET-MAD's energies favour large dipoles more than r²SCAN's do, so it probably exaggerates differences between layers. The slab's free faces can set its gap. The melt's height is fixed by an assumed volume for each oxide, which the added thickness mostly repeats.", "note": "This is one small glass. Its step scatters from glass to glass by 0.6 to 1.2 V, depending on the layer, so only the mean of many is a prediction. A state's shares are as the DFT code divides it among the atoms, and another division would give other shares.", "zero_of_the_shifts": "The blank only adds HfO₂ to HfO₂, which should shift nothing, yet its vacuum step lies 0.26 ± 0.05 V from that of the stack with no layer, for an unknown cause. So the zero of these shifts is unsure by about that much, and those from the blank were mostly more negative than the measured ones. This layer's mean shift is negative from the blank and positive from the stack with no layer, so the calculation doesn't show which way it moves a threshold.", "threshold_shift_of_all_cells_V": {"mean": -0.136, "standard_error": 0.066, "cells": 128, "mean_from_the_stack_with_no_layer": 0.129}, "r2SCAN": {"vacuum_step_hafnia_less_silica_eV": -1.107, "slab_gap_eV": 3.544, "highest_filled_state_shares": {"Si": 0.0, "O": 0.94, "Hf": 0.06, "Y": 0.0, "Sc": 0.0}, "lowest_empty_state_shares": {"Si": 0.0, "O": 0.41, "Hf": 0.59, "Y": 0.0, "Sc": 0.0}, "threshold_shift_V": -0.053, "largest_force_left_eV_per_angstrom": 0.07, "dopants": {"Sc": {"effective_coordination_number": 4.86, "oxygen_bond_angstrom": 2.077, "share_of_its_oxygens_on_Si": 0.52, "share_of_its_oxygens_on_Hf": 0.56}, "Y": {"effective_coordination_number": 4.02, "oxygen_bond_angstrom": 2.206, "share_of_its_oxygens_on_Si": 0.62, "share_of_its_oxygens_on_Hf": 0.5}}, "Si_O_Si_bridges": 40, "oxygens_on_one_Si": 16, "O_O_bonds": 0}, "structure_from_the_learned_potentials": {"cell_angstrom": [10.5, 10.5, 29.0], "elements": "Si Si O O Si O Si O Si Si O O O O O O Si O O Si O O Si O O O O O Si O O O O Si O O Si Si O O Si O Si Si O O Si Si O O O O O O Si O O O O O O O Si O O Si O Si Si O O Si O O O O O O Hf O Hf O O O Hf O O O O O O O Hf O O Hf O O O Hf O Hf Hf Hf Hf O Hf O Hf Hf O Hf O O O O O Hf O O Hf Hf O O Hf Hf O O O O O O O O O Hf Hf O O O Hf O Hf Hf O Y O Sc O Sc O Sc O Sc O Y O O O Sc O O Sc O", "tags": "01010000111000011101111001001111111001100001110001010110001110011110111022211112211121111122122211112122122121122121211221212111121112221121111211111111111111111111", "positions_angstrom": [[4.026, 0.804, 6.046], [7.149, 4.401, 15.642], [7.85, 9.579, 5.2], [6.053, 9.578, 11.134], [6.425, 9.243, 5.958], [7.815, 1.216, 8.414], [9.622, 6.257, 5.875], [5.628, 2.714, 8.693], [2.712, 7.747, 9.014], [2.704, 2.171, 10.819], [0.357, 7.221, 11.166], [0.784, 2.546, 5.355], [5.471, 4.987, 5.406], [0.204, 5.222, 5.175], [9.85, 6.064, 7.494], [4.225, 7.377, 8.412], [7.019, 2.29, 9.408], [2.251, 9.358, 8.889], [6.724, 6.075, 7.467], [5.678, 6.554, 8.747], [0.097, 4.786, 9.836], [3.412, 3.478, 10.092], [0.128, 5.581, 11.285], [9.876, 7.841, 5.528], [8.093, 5.905, 5.366], [8.406, 0.308, 12.16], [2.8, 4.302, 5.294], [1.184, 4.244, 7.368], [7.67, 9.594, 11.231], [6.664, 1.578, 10.82], [1.643, 6.565, 8.623], [1.849, 1.578, 9.526], [5.987, 4.204, 14.527], [4.545, 3.901, 9.017], [5.245, 5.218, 9.592], [3.598, 0.368, 7.579], [8.024, 10.09, 8.323], [1.658, 8.001, 11.777], [4.288, 5.833, 13.229], [4.524, 2.376, 5.89], [1.084, 0.961, 5.658], [5.212, 10.276, 5.574], [9.383, 9.387, 5.77], [7.909, 4.276, 11.485], [8.494, 4.777, 14.819], [3.873, 1.128, 11.174], [1.238, 4.073, 5.756], [2.177, 0.593, 8.368], [4.113, 4.438, 7.547], [4.573, 8.602, 12.899], [6.049, 7.687, 5.559], [2.677, 6.507, 15.409], [2.629, 0.649, 5.178], [8.385, 9.578, 9.799], [5.814, 5.409, 13.489], [6.734, 9.429, 7.56], [9.28, 9.691, 7.375], [1.032, 0.646, 7.246], [7.778, 3.67, 9.949], [1.639, 2.247, 11.989], [9.881, 6.926, 15.006], [10.432, 10.447, 5.077], [4.257, 4.004, 5.989], [1.243, 4.978, 12.211], [6.75, 5.562, 16.671], [9.85, 5.363, 15.471], [9.076, 5.346, 11.728], [0.467, 5.274, 8.388], [7.321, 1.583, 12.307], [8.178, 2.962, 12.429], [6.372, 1.315, 13.531], [6.55, 6.152, 5.873], [5.541, 9.659, 23.111], [8.006, 8.24, 21.769], [2.991, 9.783, 23.224], [4.714, 3.015, 18.737], [0.622, 1.728, 14.85], [1.224, 9.83, 19.489], [1.643, 2.957, 15.941], [0.014, 9.81, 23.268], [9.842, 1.236, 22.915], [3.027, 3.498, 14.794], [0.255, 8.101, 21.184], [6.8, 6.617, 19.682], [9.609, 4.574, 22.782], [1.366, 8.072, 17.171], [10.325, 9.357, 14.21], [6.771, 8.046, 17.536], [7.624, 4.429, 18.671], [0.319, 4.656, 21.106], [3.102, 6.44, 23.152], [8.03, 4.388, 21.598], [5.45, 1.255, 19.226], [0.606, 2.899, 23.061], [8.475, 6.266, 23.242], [6.762, 9.844, 21.542], [10.078, 2.964, 18.118], [2.755, 9.301, 15.066], [5.474, 4.802, 21.112], [1.142, 8.118, 15.044], [5.57, 1.184, 21.306], [5.257, 8.164, 18.83], [4.245, 8.122, 22.663], [1.935, 2.895, 21.536], [7.846, 9.788, 17.654], [2.758, 8.149, 21.249], [1.647, 9.846, 21.618], [1.874, 1.148, 17.326], [4.297, 0.936, 22.915], [0.628, 1.241, 18.903], [9.695, 5.407, 17.091], [9.668, 7.915, 22.82], [0.415, 6.326, 23.124], [4.271, 10.096, 18.749], [2.836, 4.687, 21.308], [0.243, 1.094, 21.158], [5.823, 1.626, 23.923], [5.643, 4.703, 19.131], [9.254, 0.62, 18.334], [8.693, 2.846, 23.624], [6.971, 6.214, 21.725], [0.435, 4.681, 18.882], [8.081, 0.756, 22.194], [1.549, 2.908, 19.577], [4.365, 4.823, 22.817], [8.084, 6.447, 18.073], [9.648, 6.334, 19.393], [7.562, 9.982, 15.642], [1.668, 6.46, 19.344], [3.522, 2.9, 22.986], [9.24, 8.309, 17.822], [5.311, 8.29, 20.962], [1.929, 7.379, 13.261], [5.594, 6.652, 23.099], [2.775, 1.031, 21.394], [1.729, 6.35, 21.554], [8.112, 2.511, 18.176], [6.684, 1.022, 17.604], [6.054, 4.179, 23.603], [1.847, 4.595, 17.454], [3.245, 10.102, 16.892], [4.435, 6.221, 18.65], [0.365, 8.015, 18.962], [6.883, 2.693, 22.684], [4.127, 8.186, 17.021], [0.484, 0.759, 13.033], [7.173, 2.203, 19.85], [3.942, 9.76, 11.424], [6.459, 7.339, 9.887], [2.783, 6.451, 17.436], [6.563, 5.071, 12.054], [6.301, 1.171, 15.484], [2.942, 7.734, 10.703], [6.026, 7.543, 11.803], [0.637, 4.558, 15.003], [8.344, 8.397, 14.296], [4.509, 0.726, 16.04], [6.775, 9.798, 19.495], [6.423, 6.878, 13.957], [2.389, 5.1, 13.795], [1.739, 9.617, 11.922], [7.935, 8.284, 12.16], [4.143, 7.716, 14.581], [7.349, 2.918, 16.257]]}, "structure_after_r2SCAN": {"cell_angstrom": [10.5, 10.5, 29.0], "elements": "Si Si O O Si O Si O Si Si O O O O O O Si O O Si O O Si O O O O O Si O O O O Si O O Si Si O O Si O Si Si O O Si Si O O O O O O Si O O O O O O O Si O O Si O Si Si O O Si O O O O O O Hf O Hf O O O Hf O O O O O O O Hf O O Hf O O O Hf O Hf Hf Hf Hf O Hf O Hf Hf O Hf O O O O O Hf O O Hf Hf O O Hf Hf O O O O O O O O O Hf Hf O O O Hf O Hf Hf O Y O Sc O Sc O Sc O Sc O Y O O O Sc O O Sc O", "tags": "01010000111000011101111001001111111001100001110001010110001110011110111022211112211121111122122211112122122121122121211221212111121112221121111211111111111111111111", "positions_angstrom": [[4.026, 0.804, 6.046], [7.203, 3.868, 15.653], [7.85, 9.579, 5.2], [6.234, 9.513, 11.256], [6.425, 9.243, 5.958], [7.815, 1.216, 8.414], [9.622, 6.257, 5.875], [5.628, 2.714, 8.693], [2.711, 7.72, 8.924], [2.803, 2.031, 10.812], [0.482, 7.088, 11.237], [0.784, 2.546, 5.355], [5.471, 4.987, 5.406], [0.204, 5.222, 5.175], [9.85, 6.064, 7.494], [4.215, 7.359, 8.288], [7.021, 2.266, 9.406], [2.266, 9.337, 8.869], [6.724, 6.075, 7.467], [5.642, 6.547, 8.694], [0.164, 4.751, 9.841], [3.463, 3.392, 10.124], [0.161, 5.47, 11.326], [9.876, 7.841, 5.528], [8.093, 5.905, 5.366], [8.636, 0.228, 12.05], [2.8, 4.302, 5.294], [1.184, 4.244, 7.368], [7.842, 9.484, 11.246], [6.738, 1.557, 10.842], [1.626, 6.559, 8.56], [1.823, 1.548, 9.556], [6.093, 3.835, 14.476], [4.544, 3.892, 9.025], [5.215, 5.235, 9.588], [3.598, 0.368, 7.579], [8.024, 10.09, 8.323], [1.848, 7.812, 11.766], [4.277, 5.242, 13.19], [4.524, 2.376, 5.89], [1.084, 0.961, 5.658], [5.212, 10.276, 5.574], [9.383, 9.387, 5.77], [8.009, 4.138, 11.425], [8.515, 4.469, 14.898], [3.957, 0.918, 10.926], [1.238, 4.073, 5.756], [2.177, 0.593, 8.368], [4.113, 4.438, 7.547], [4.639, 8.187, 12.629], [6.049, 7.687, 5.559], [2.718, 5.924, 15.282], [2.629, 0.649, 5.178], [8.43, 9.501, 9.758], [5.846, 5.011, 13.414], [6.734, 9.429, 7.56], [9.28, 9.691, 7.375], [1.032, 0.646, 7.246], [7.861, 3.613, 9.878], [1.899, 2.069, 12.124], [10.148, 6.354, 14.943], [10.432, 10.447, 5.077], [4.257, 4.004, 5.989], [1.125, 4.749, 12.321], [6.727, 4.814, 16.873], [10.006, 4.81, 15.443], [9.065, 5.323, 11.686], [0.467, 5.274, 8.388], [7.52, 1.469, 12.27], [8.38, 2.851, 12.36], [6.667, 1.102, 13.537], [6.55, 6.152, 5.873], [5.834, 8.96, 23.05], [8.3, 7.541, 21.708], [3.285, 9.084, 23.164], [5.055, 2.345, 18.665], [0.664, 1.118, 14.909], [1.517, 9.15, 19.432], [1.724, 2.304, 16.036], [0.308, 9.112, 23.207], [10.136, 0.538, 22.854], [3.1, 2.832, 14.858], [0.551, 7.414, 21.135], [7.041, 5.948, 19.626], [9.903, 3.875, 22.721], [1.545, 7.436, 17.13], [10.518, 8.831, 14.116], [7.002, 7.391, 17.46], [7.987, 3.754, 18.66], [0.6, 3.985, 21.048], [3.396, 5.742, 23.091], [8.324, 3.689, 21.537], [5.811, 0.6, 19.174], [0.9, 2.2, 23.0], [8.769, 5.567, 23.182], [7.056, 9.146, 21.481], [10.412, 2.296, 17.904], [2.981, 8.732, 15.099], [5.77, 4.11, 21.028], [1.329, 7.606, 15.037], [5.864, 0.485, 21.245], [5.494, 7.488, 18.786], [4.539, 7.424, 22.602], [2.229, 2.196, 21.475], [8.101, 9.131, 17.593], [3.052, 7.451, 21.188], [1.941, 9.147, 21.557], [2.131, 0.493, 17.29], [4.591, 0.238, 22.855], [0.875, 0.543, 18.866], [9.914, 4.822, 17.063], [9.961, 7.216, 22.759], [0.709, 5.627, 23.063], [4.597, 9.482, 18.73], [3.13, 3.989, 21.247], [0.533, 0.395, 21.099], [6.117, 0.928, 23.862], [5.922, 4.073, 18.99], [9.54, -0.043, 18.244], [8.987, 2.147, 23.563], [7.265, 5.516, 21.664], [0.658, 4.019, 18.839], [8.375, 0.057, 22.133], [1.75, 2.241, 19.528], [4.659, 4.125, 22.756], [8.339, 5.818, 18.065], [9.87, 5.689, 19.4], [7.833, 9.352, 15.563], [1.895, 5.788, 19.278], [3.815, 2.202, 22.925], [9.469, 7.652, 17.813], [5.596, 7.624, 20.907], [2.207, 7.115, 13.183], [5.888, 5.954, 23.038], [3.069, 0.333, 21.333], [2.023, 5.651, 21.493], [8.419, 1.885, 18.049], [7.003, 0.398, 17.508], [6.347, 3.48, 23.542], [2.049, 3.977, 17.407], [3.54, 9.489, 16.904], [4.636, 5.559, 18.646], [0.61, 7.349, 18.932], [7.176, 1.994, 22.623], [4.253, 7.541, 17.126], [0.622, 0.407, 13.011], [7.565, 1.476, 19.759], [4.119, 9.553, 11.235], [6.415, 7.374, 9.809], [3.001, 5.837, 17.347], [6.596, 4.784, 11.97], [6.597, 0.546, 15.429], [3.009, 7.599, 10.577], [6.231, 7.352, 11.744], [0.688, 3.859, 14.98], [8.602, 7.823, 14.222], [4.837, 0.027, 16.0], [7.082, 9.136, 19.43], [6.373, 6.518, 13.856], [2.434, 4.357, 13.786], [1.957, 9.424, 11.932], [8.126, 8.141, 12.124], [4.124, 7.176, 14.22], [7.542, 2.363, 16.151]]}, "run_times": ["melt and quench of 2 cells with the learned potential PET-MAD, 64 runs (164 atoms): 3,015 to 5,520 s each on 4 vCPUs (AMD EPYC, Intel Xeon).", "r²SCAN relaxation, 128 runs (164 atoms): 101 to 997 s each on 16 vCPUs (AMD EPYC, Intel Xeon).", "HSE06 single point, 4 runs (164 atoms): 421 to 898 s each on 16 vCPUs (AMD EPYC, Intel Xeon)."]}